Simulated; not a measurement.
{"formula": "Y2Ge2O7", "space_group": "P4_32_12", "property": "second-order optical susceptibility", "method": {"name": "the symmetry of the structure as r²SCAN relaxed it, within 0.03 Å", "program": "dft", "known_error": "It is exact for that structure, but the relaxation can lose a weak distortion, and can't find one that the starting structure's symmetry forbids."}, "notes": ["It is zero at low frequency, since the point group allows only d₁₄ = −d₂₅, which Kleinman's symmetry forbids there. At higher frequencies d₁₄ needn't be zero.", "The remaining notes are on the crystal's structure and ground state.", "A real form can lie above another if it is made at high pressure or temperature. DFT can also misrank two forms, as r²SCAN puts rutile above anatase, and hcp Co above bcc.", "The gap in r²SCAN is typically 20 to 30% too narrow, by our tests."], "structure": {"cell": {"a": 6.814, "c": 12.412}, "sites": [["Y", "8b", 0.1244, 0.3528, 0.385], ["Ge", "8b", 0.0994, 0.1525, 0.8696], ["O", "4a", 0.1959, 0.1959, 0], ["O", "8b", 0.0313, 0.0771, 0.6264], ["O", "8b", 0.0626, 0.6619, 0.3214], ["O", "8b", 0.1431, 0.3152, 0.205]], "relaxed_in": "r²SCAN", "starting_structure": "a measured one from the Crystallography Open Database"}, "values": {"powder_d_pm_per_V": 0.0, "largest_d_with_pump_and_harmonic_polarised_alike_pm_per_V": 0.0}, "ground_state": {"method": "r²SCAN", "program": "dft", "energy_above_hull_meV_per_atom": 8, "magnetic_order": "none"}, "notes_on_the_results": {"notes": ["The remaining notes are on the crystal's structure and ground state.", "The crystal lies 8 meV per atom above another structure of this formula, one from the Materials Project in space group Fd-3m."]}}